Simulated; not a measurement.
{"formula": "C7H3NO6U", "space_group": "P2_12_12_1", "property": "band gap", "method": {"name": "HSE06, without phonons or spin–orbit coupling, but for the values that name the coupling", "program": "dft", "known_error": ""}, "notes": ["The change that spin–orbit coupling makes to the gap is from HSE06 made self-consistent with it.", "HSE06's band edges weren't searched for again with the coupling, so its gap with that may really be narrower."], "caution": "The crystal's structure or ground state is in some doubt; see the notes after the results.", "values": {"band_gap_eV": 4.69, "gap_type": "direct", "valence_top_at": "Γ", "conduction_bottom_at": "Γ", "least_direct_gap_eV": 4.69, "band_gap_with_spin_orbit_eV": 4.44, "gap_type_with_spin_orbit": "indirect, but nearly direct", "least_direct_gap_with_spin_orbit_eV": 4.45}, "structure": {"cell": {"a": 5.395, "b": 8.446, "c": 19.752}, "sites": [["U", "4a", 0.0448, 0.2365, 0.3735], ["C", "4a", 0.0002, 0.3026, 0.9347], ["C", "4a", 0.0166, 0.7116, 0.6238], ["C", "4a", 0.0917, 0.2672, 0.8169], ["C", "4a", 0.1257, 0.4459, 0.9318], ["C", "4a", 0.1508, 0.5596, 0.9895], ["C", "4a", 0.1701, 0.5106, 0.2585], ["C", "4a", 0.2127, 0.4122, 0.8186], ["O", "4a", 0.0528, 0.5277, 0.0457], ["O", "4a", 0.0778, 0.3756, 0.2676], ["O", "4a", 0.1765, 0.5814, 0.2026], ["O", "4a", 0.1818, 0.8675, 0.8513], ["O", "4a", 0.2289, 0.3164, 0.4766], ["O", "4a", 0.2235, 0.8496, 0.1081], ["N", "4a", 0.2296, 0.4987, 0.8749], ["H", "4a", 0.0831, 0.7659, 0.518], ["H", "4a", 0.0843, 0.2016, 0.7699], ["H", "4a", 0.1126, 0.5993, 0.6234]], "relaxed_in": "r²SCAN+rVV10", "starting_structure": "a measured one from the Crystallography Open Database"}, "ground_state": {"method": "r²SCAN+rVV10", "program": "dft", "energy_above_hull_meV_per_atom": 175, "band_gap_eV": 2.92, "band_gap_with_spin_orbit_eV": 2.53, "magnetic_order": "none"}, "notes_on_the_results": {"notes": ["A uranyl group also absorbs light from about 2.5 eV (Skrodzki et al., 2018, Sci. Rep. 8, 11629), by an excitation within the group, which a band gap leaves out.", "The remaining notes are on the crystal's structure and ground state.", "The ground state's band edges weren't searched for again with spin–orbit coupling, so its gap with that may be too wide."]}, "run_times": {"this_property": ["HSE06 single point with band energies, 2 runs (72 atoms): 3.8 min (6 k-points, bands at 1 k-point) and 9.4 min (12 k-points, bands at 7 k-points) on 32 vCPUs (AMD EPYC).", "HSE06+SOC single point with band energies (72 atoms, 6 k-points, bands at 1 k-point): 19 min on 32 vCPUs (AMD EPYC).", "Together these used 17 vCPU-hours."]}}